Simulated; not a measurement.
{"formula": "SrCoN", "space_group": "P4_2/mmc", "property": "plasma frequency and Fermi velocity", "method": {"name": "r²SCAN", "program": "The DFT code and BoltzTraP2 26.3.1", "known_error": "In our tests on 28 metals, its plasma frequencies missed the measured ones by 13% in the median and were mostly too high, most of all in the magnets Fe and FeSn, at 1.7 and 2.6 times the measured."}, "notes": ["BoltzTraP2 interpolated the bands from 655 irreducible k-points. The sums over the Fermi surface are at 300 K, without spin–orbit coupling. The plasma frequency is Drude's, unscreened. All electrons are taken to have one mean free path λ, which isn't calculated. Correlations that make electrons heavier are left out.", "These are the figures of the magnetic order that is given, and can change much with that order.", "The remaining notes are on the crystal's structure and ground state.", "r²SCAN can give a metal moments that are too large, or that the real one lacks, and can choose the wrong order."], "caution": "Some of these results are doubtful; see the notes after them.", "structure": {"cell": {"a": 3.611, "c": 7.771}, "sites": [["Sr", "2e", 0, 0, 0.25], ["Co", "2b", 0.5, 0.5, 0], ["N", "2c", 0, 0.5, 0]], "relaxed_in": "r²SCAN", "starting_structure": "a calculated one, made by putting other elements into a structure from the Materials Project or the Crystallography Open Database and relaxing it with the learned potential PET-OMat"}, "values": {"plasma_frequency_eV": 0.59, "rms_fermi_velocity_1e5_m_per_s": 2.33, "resistivity_times_mean_free_path_1e-16_ohm_m2": 477, "lowest_plasma_frequency_eV": 0.3, "highest_plasma_frequency_eV": 0.93, "resistivity_times_mean_free_path_along_best_axis_1e-16_ohm_m2": 258, "resistivity_times_mean_free_path_along_worst_axis_1e-16_ohm_m2": 828}, "ground_state": {"method": "r²SCAN", "program": "dft", "energy_above_hull_meV_per_atom": 10, "magnetic_order": "antiferromagnetic"}, "notes_on_the_results": {"notes": ["The plasma frequency is 0.30 eV in the ab plane and 0.93 along c, with a root mean square of 0.59. On their own k-mesh, these sums have 0.041 states per eV and atom at the Fermi level.", "The resistivity times λ is 828 × 10⁻¹⁶ Ω m² in the ab plane and 258 along c, with a harmonic mean of 477.", "In this method it has few carriers, whose number rests on a slight overlap of the bands, so these figures are only rough.", "The remaining notes are on the crystal's structure and ground state.", "The crystal lies 10 meV per atom above another structure of this formula, one from our own calculations in space group P4/mmm.", "The ground state's bands, in r²SCAN, touch or overlap only slightly, and that functional can close a real gap."]}, "run_times": {"this_property": ["r²SCAN single point with band energies, 7 runs (12 atoms, 490 k-points, spin-polarised): from 20 s (bands at 105 k-points) to 50 s (bands at 655 k-points) on 16 vCPUs (AMD EPYC), summing to 4.0 min.", "BoltzTraP2, band interpolation and Boltzmann transport, 4 runs (12 atoms, 10 bands): from 4 s (50 irreducible k-points) to 7 s (655 irreducible k-points) on 4 vCPUs (Intel Xeon), summing to 21 s.", "Together these used 65 vCPU-minutes."]}}